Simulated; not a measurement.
{"formula": "Ca2NiTaO6", "space_group": "P2_1/m", "property": "Bader charges", "method": {"name": "r²SCAN+U (U = 2.4 eV on Ni), with Bader's analysis of the density", "program": "our DFT code", "known_error": "In our tests on over 100 crystals, our DFT code's and VASP's mean charges of an element differed by 0.01 e in the median, and by about 0.3 e at most, in perchlorates, where our DFT code's match a calculation with all the electrons."}, "notes": ["Sites are numbered by element in the order of the structure's list, and are given only where an element's atoms differ by 0.05 e or more.", "A Bader charge is not an oxidation state: in a salt it's usually smaller, and in an alloy it also counts how the atoms share the space.", "Our own script averages the atoms' charges, and gives any maximum of the density on a bond between two like atoms of a non-metal or metalloid to those atoms.", "Electrons between the atoms, as in an electride, count as an atom's unless the density has a maximum there.", "The values leave out spin–orbit coupling.", "The remaining notes are on the crystal's structure and ground state.", "r²SCAN+U can choose the wrong magnetic order, or give one to a crystal that really has none."], "caution": "The crystal's structure or ground state is in some doubt; see the notes after the results.", "values": {"mean_charges_e": {"Ca": 1.61, "Ni": 1.46, "Ta": 2.96, "O": -1.27}, "charges_of_unlike_sites_e": {"O1": -1.36, "O2": -1.13, "O3": -1.29, "O4": -1.28}, "mean_basin_volumes_Å3": {"Ca": 11.3, "Ni": 7.9, "Ta": 8.7, "O": 12.6}}, "structure": {"cell": {"a": 5.389, "b": 7.674, "c": 5.543, "beta": 91.02}, "sites": [["Ca", "2e", 0.0096, 0.25, 0.4349], ["Ca", "2e", 0.4821, 0.25, 0.9599], ["Ni", "2a", 0, 0, 0], ["Ta", "2d", 0.5, 0, 0.5], ["O", "2e", 0.5886, 0.25, 0.5265], ["O", "2e", 0.9078, 0.25, 0.0253], ["O", "4f", 0.2115, 0.043, 0.7025], ["O", "4f", 0.2944, 0.046, 0.2104]], "relaxed_in": "r²SCAN+U (U = 2.4 eV on Ni)", "starting_structure": "a calculated one from the Alexandria database"}, "ground_state": {"method": "r²SCAN+U", "program": "our DFT code", "energy_above_hull_meV_per_atom": 45, "magnetic_order": "ferromagnetic", "kind_of_order_is_decided_in_this_method": false}, "notes_on_the_results": {"notes": ["The remaining notes are on the crystal's structure and ground state.", "The magnetic order is undecided, since the lowest states are too close to rank with confidence.", "The crystal comes out as a metal with its U, which suits insulators: a U favours moments, and an order of charges or orbitals that would open a gap can be missed."]}, "run_times": {"this_property": ["Our DFT code, r²SCAN+U single point with Bader charges (20 atoms, 400 k-points, spin-polarised): 98 s on 16 vCPUs (AMD EPYC)."]}}